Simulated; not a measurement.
{"material": "amorphous SrTiO₃ on AlGaAs₂", "family": "amorphous insulators on silicon, germanium and other cubic channels", "design": {"channel": "AlGaAs2", "host": "Sr", "guest": "Ti", "share": 0.5, "nitrogen": 0}, "what": "one periodic stack of amorphous SrTiO₃ and AlGaAs₂(001), with two interfaces", "formula": "Al24Ga24Sr26Ti26As40O90", "method": "A stack is periodic, with two abrupt interfaces on AlGaAs₂(001), and has no native oxide, interlayer, hydrogen or fixed charge. Both of the channel's faces end in Al and Ga. The insulator has just enough extra anions to take the electrons of the faces' cut bonds. The channel is an unstrained, ordered cell of eight atoms, and not a random alloy. The insulator was melted and quenched between the faces by the learned potential PET-MAD, with every mass set to 25 u, under restraints that keep the channel whole, its back bonds free of anions, the anions apart and the film unpolarised. Then r²SCAN relaxed it for up to about eight steps at one k-point, with the channel's inner planes held, and lined up the two sides by the potentials at their atoms. The insulator's edges are medians over 6 cells of the glass alone, which PET-MAD quenched and r²SCAN relaxed. They are from PBE0 with 1/ε∞ of exact exchange, in one snapshot of PET-MAD's zero-point and 300 K vibrations. The channel's edges are HSE06's at r²SCAN's lattice, with the valence edge raised as spin–orbit coupling raises r²SCAN's. The code is our DFT code, but for the channel's lattice and spin–orbit shift and the glass's ε∞, which are VASP's.", "check_against_measurements": {"summary": "This method failed its check, against internal photoemission from one group on 12 channels and photoemission from seven groups on silicon. Between channels, a change in the insulator's conduction edge over the channel's valence edge was 0.68 eV off (root mean square), where 0.5 was allowed and predicting no change gives 0.70. A change of insulator was 0.69 eV off for electrons, against 0.64, and 0.87 for holes, against 0.92. Without silica, both were about twice as far off as predicting no change. Against internal photoemission, the conduction edges of insulators other than silica lay 0.5 eV too low on silicon, on average, and 0.5 eV too high on germanium. Barriers for holes were 0.7 eV too high on average, and Al₂O₃'s and HfO₂'s on silicon 0.9 to 2.3 eV too high. Nine of the alloy channels weren't compared, SiGe among them. The channel's gap, which the barrier for electrons subtracts, is unchecked, as are the density, the permittivity and the bonds.", "properties": {}}, "caveats": ["The potential feels no long-range field, and it sets where the ions near the interface end up, and so the interface's dipole. Melting eight pairs again in r²SCAN moved their mean barriers by up to 0.7 eV, and the standard errors leave that out.", "A stack has a gap if r²SCAN gives it over 0.3 eV at its one k-point. The others are averaged in, and the mean is unsound if they are the majority.", "By our own rule, a cell is partly crystallised if its cations' strongest Bragg peak is over half a perfect crystal's. Glassy ones have 0.15 to 0.4 of it, and some lie between.", "The hybrid's gaps of these glasses can miss those of real films by about 2 eV either way. Silica's is 9.9 eV against a measured 8.9 (Afanas'ev and Stesmans, 2000)."], "this_stack": {"electron_barrier_ev": 1.22, "hole_barrier_ev": 2.791, "r2scan_gap_at_one_k_point_ev": 1.897}, "mean_of_all_stacks": {"electron_barrier_ev": 1.017, "hole_barrier_ev": 2.995, "percent_with_a_gap": 100.0}, "partly_crystallised": false, "strongest_bragg_peak_of_the_cations": 0.183, "mean_atom_of_the_channel_faces": {"bonds_to_insulator_anions": 2.0, "bonds_to_insulator_cations": 0.125, "bonds_along_the_face": 0.0, "share_with_under_four_bonds": 0.0}, "largest_force_left_ev_angstrom": 0.183, "quench_ps": 13.8, "structure_from_learned_potential": {"lattice_angstrom": [[11.347, 0.0, 0.0], [0.0, 11.347, 0.0], [0.0, 0.0, 33.913]], "sites_fractional": [["Al", 0.987, 0.9931, 0.4161], ["Ga", 0.2699, 0.272, 0.4158], ["Al", 0.9732, 0.4709, 0.4289], ["Ga", 0.2725, 0.77, 0.4162], ["Al", 0.4724, 0.9824, 0.4261], ["Ga", 0.7847, 0.2536, 0.4065], ["Al", 0.5026, 0.4681, 0.4227], ["Ga", 0.759, 0.7941, 0.4183], ["As", 0.1217, 0.3875, 0.3793], ["As", 0.3764, 0.1222, 0.3792], ["As", 0.1244, 0.8714, 0.3763], ["As", 0.3913, 0.624, 0.3803], ["As", 0.6314, 0.3705, 0.3756], ["As", 0.8963, 0.1213, 0.3676], ["As", 0.6168, 0.8911, 0.3762], ["As", 0.8747, 0.6302, 0.3854], ["Al", 0.0132, 0.2613, 0.3327], ["Ga", 0.2497, 0.0013, 0.3355], ["Al", 0.9978, 0.7456, 0.3364], ["Ga", 0.2539, 0.5069, 0.3369], ["Al", 0.4996, 0.2477, 0.3354], ["Ga", 0.75, 0.0026, 0.3329], ["Al", 0.5031, 0.7525, 0.3353], ["Ga", 0.7528, 0.5066, 0.3369], ["As", 0.1246, 0.125, 0.2928], ["As", 0.3754, 0.375, 0.2928], ["As", 0.1246, 0.625, 0.2928], ["As", 0.3754, 0.875, 0.2928], ["As", 0.6246, 0.125, 0.2928], ["As", 0.8754, 0.375, 0.2928], ["As", 0.6246, 0.625, 0.2928], ["As", 0.8754, 0.875, 0.2928], ["Al", 0.0, 0.0, 0.251], ["Ga", 0.25, 0.25, 0.251], ["Al", 0.0, 0.5, 0.251], ["Ga", 0.25, 0.75, 0.251], ["Al", 0.5, 0.0, 0.251], ["Ga", 0.75, 0.25, 0.251], ["Al", 0.5, 0.5, 0.251], ["Ga", 0.75, 0.75, 0.251], ["As", 0.1246, 0.375, 0.2091], ["As", 0.3754, 0.125, 0.2091], ["As", 0.1246, 0.875, 0.2091], ["As", 0.3754, 0.625, 0.2091], ["As", 0.6246, 0.375, 0.2091], ["As", 0.8754, 0.125, 0.2091], ["As", 0.6246, 0.875, 0.2091], ["As", 0.8754, 0.625, 0.2091], ["Al", 0.0, 0.25, 0.1673], ["Ga", 0.25, 0.0, 0.1673], ["Al", 0.0, 0.75, 0.1673], ["Ga", 0.25, 0.5, 0.1673], ["Al", 0.5, 0.25, 0.1673], ["Ga", 0.75, 0.0, 0.1673], ["Al", 0.5, 0.75, 0.1673], ["Ga", 0.75, 0.5, 0.1673], ["As", 0.1246, 0.125, 0.1255], ["As", 0.3754, 0.375, 0.1255], ["As", 0.1246, 0.625, 0.1255], ["As", 0.3754, 0.875, 0.1255], ["As", 0.6246, 0.125, 0.1255], ["As", 0.8754, 0.375, 0.1255], ["As", 0.6246, 0.625, 0.1255], ["As", 0.8754, 0.875, 0.1255], ["Al", 0.008, 0.9898, 0.0827], ["Ga", 0.2517, 0.2476, 0.082], ["Al", 0.9964, 0.5051, 0.0831], ["Ga", 0.2452, 0.755, 0.0803], ["Al", 0.4964, 0.0042, 0.0811], ["Ga", 0.7455, 0.2537, 0.0849], ["Al", 0.4965, 0.5046, 0.0851], ["Ga", 0.7459, 0.7548, 0.0827], ["As", 0.1129, 0.3709, 0.0419], ["As", 0.3811, 0.1332, 0.0358], ["As", 0.1159, 0.8674, 0.0327], ["As", 0.3881, 0.6357, 0.0412], ["As", 0.615, 0.3768, 0.0432], ["As", 0.8761, 0.1238, 0.048], ["As", 0.6184, 0.877, 0.0387], ["As", 0.8723, 0.6325, 0.0399], ["Al", 0.0037, 0.213, 0.0005], ["Ga", 0.2301, 0.0255, 0.9969], ["Al", 0.9324, 0.7696, 0.9845], ["Ga", 0.2671, 0.4877, 0.0112], ["Al", 0.4809, 0.2934, 0.9932], ["Ga", 0.7641, 0.0002, 0.0047], ["Al", 0.5315, 0.7322, 0.9902], ["Ga", 0.7212, 0.5201, 0.0042], ["Ti", 0.6252, 0.9418, 0.6298], ["Ti", 0.5953, 0.4684, 0.6945], ["O", 0.6385, 0.6321, 0.9765], ["O", 0.6432, 0.6623, 0.7761], ["Sr", 0.2502, 0.7574, 0.9442], ["Ti", 0.0268, 0.4778, 0.5285], ["O", 0.6303, 0.3264, 0.5323], ["O", 0.4172, 0.9657, 0.8558], ["O", 0.1276, 0.429, 0.6571], ["Sr", 0.013, 0.2152, 0.7904], ["O", 0.7251, 0.8398, 0.9016], ["Ti", 0.1987, 0.0821, 0.6743], ["O", 0.1803, 0.4982, 0.5411], ["O", 0.5512, 0.0292, 0.4674], ["O", 0.5721, 0.5017, 0.8841], ["O", 0.7437, 0.0379, 0.5169], ["Ti", 0.7961, 0.6908, 0.7925], ["Sr", 0.5995, 0.806, 0.5334], ["Ti", 0.8485, 0.6276, 0.5595], ["O", 0.8712, 0.3607, 0.4364], ["O", 0.8124, 0.7758, 0.545], ["O", 0.8021, 0.5872, 0.8307], ["O", 0.2537, 0.3721, 0.7404], ["Ti", 0.8071, 0.9836, 0.7719], ["Sr", 0.6163, 0.8883, 0.8374], ["O", 0.2851, 0.0435, 0.5064], ["Sr", 0.3662, 0.8318, 0.6734], ["Ti", 0.3117, 0.8471, 0.8442], ["O", 0.8389, 0.5742, 0.6107], ["O", 0.0942, 0.0256, 0.6392], ["O", 0.1529, 0.354, 0.9187], ["O", 0.3812, 0.6375, 0.614], ["O", 0.7522, 0.1444, 0.4458], ["Ti", 0.0257, 0.2472, 0.5698], ["Ti", 0.5527, 0.4649, 0.5209], ["Ti", 0.587, 0.7599, 0.7304], ["O", 0.7737, 0.4345, 0.9599], ["O", 0.2059, 0.5441, 0.964], ["O", 0.4069, 0.4407, 0.5335], ["O", 0.0626, 0.1035, 0.538], ["O", 0.4567, 0.7958, 0.9525], ["Ti", 0.7156, 0.9989, 0.4678], ["Sr", 0.4769, 0.9895, 0.9269], ["Ti", 0.4451, 0.1775, 0.6444], ["Ti", 0.4291, 0.5651, 0.8603], ["O", 0.8408, 0.4941, 0.5294], ["O", 0.1502, 0.6558, 0.7299], ["O", 0.7301, 0.0912, 0.9589], ["O", 0.9679, 0.6051, 0.6732], ["Sr", 0.5232, 0.1332, 0.5341], ["O", 0.3993, 0.332, 0.8984], ["O", 0.5869, 0.0968, 0.6505], ["Sr", 0.7908, 0.7263, 0.6596], ["Ti", 0.7132, 0.1817, 0.8436], ["O", 0.2268, 0.965, 0.7072], ["O", 0.6999, 0.0579, 0.8805], ["O", 0.8209, 0.2682, 0.821], ["Ti", 0.2769, 0.8692, 0.4972], ["Ti", 0.1499, 0.1271, 0.4914], ["O", 0.9476, 0.6754, 0.9454], ["O", 0.6113, 0.7585, 0.6156], ["O", 0.2126, 0.8493, 0.8031], ["Ti", 0.1396, 0.3408, 0.7027], ["O", 0.4704, 0.4647, 0.7306], ["O", 0.0358, 0.5277, 0.4725], ["O", 0.1555, 0.1765, 0.8379], ["O", 0.6762, 0.8819, 0.7541], ["O", 0.9637, 0.0007, 0.7846], ["Sr", 0.0018, 0.4716, 0.9549], ["Sr", 0.2704, 0.4948, 0.4776], ["O", 0.5675, 0.9718, 0.581], ["O", 0.5712, 0.27, 0.8458], ["O", 0.0012, 0.4158, 0.5852], ["O", 0.6003, 0.5854, 0.5571], ["Sr", 0.329, 0.5931, 0.7651], ["O", 0.8218, 0.8363, 0.8136], ["O", 0.3628, 0.3832, 0.979], ["Sr", 0.095, 0.8622, 0.7473], ["O", 0.9122, 0.6786, 0.7519], ["O", 0.2092, 0.2566, 0.467], ["O", 0.5726, 0.8779, 0.6822], ["O", 0.7339, 0.2873, 0.8976], ["O", 0.116, 0.1318, 0.9825], ["O", 0.5122, 0.3034, 0.6786], ["O", 0.4333, 0.7593, 0.7365], ["Sr", 0.8146, 0.2741, 0.4996], ["O", 0.3607, 0.8887, 0.4423], ["O", 0.4228, 0.7155, 0.8403], ["Ti", 0.5393, 0.6191, 0.6086], ["Sr", 0.2196, 0.69, 0.5668], ["Ti", 0.7967, 0.9735, 0.9174], ["Sr", 0.2322, 0.0399, 0.5803], ["Sr", 0.7497, 0.6305, 0.9095], ["O", 0.0721, 0.0453, 0.4548], ["O", 0.882, 0.3573, 0.6536], ["O", 0.4306, 0.2257, 0.5958], ["O", 0.6981, 0.0715, 0.8011], ["O", 0.5504, 0.5146, 0.4688], ["O", 0.3102, 0.5605, 0.8956], ["O", 0.594, 0.4909, 0.6359], ["O", 0.1619, 0.2329, 0.595], ["Ti", 0.9707, 0.4695, 0.6375], ["Sr", 0.0015, 0.7564, 0.485], ["O", 0.6294, 0.6378, 0.6966], ["O", 0.018, 0.3158, 0.518], ["O", 0.0837, 0.1886, 0.7029], ["O", 0.9392, 0.0006, 0.8984], ["O", 0.0066, 0.6433, 0.5495], ["Ti", 0.0144, 0.5818, 0.7239], ["Sr", 0.3493, 0.2392, 0.8245], ["O", 0.3762, 0.8035, 0.5296], ["O", 0.4049, 0.4711, 0.8201], ["O", 0.447, 0.2106, 0.7561], ["O", 0.0277, 0.42, 0.7336], ["Sr", 0.5953, 0.0729, 0.7239], ["Sr", 0.2905, 0.3984, 0.598], ["Ti", 0.5575, 0.3436, 0.8958], ["O", 0.383, 0.3789, 0.4309], ["O", 0.2988, 0.2385, 0.6783], ["Sr", 0.0189, 0.8864, 0.8454], ["O", 0.8733, 0.9103, 0.4378], ["O", 0.2135, 0.7319, 0.4664], ["O", 0.8106, 0.0604, 0.7257], ["O", 0.9197, 0.2586, 0.96], ["Sr", 0.7371, 0.3738, 0.5972], ["O", 0.279, 0.9902, 0.9473], ["O", 0.8851, 0.1896, 0.5876], ["Sr", 0.6588, 0.4389, 0.7941], ["Ti", 0.758, 0.2702, 0.9484], ["Ti", 0.3997, 0.3136, 0.721], ["O", 0.145, 0.8589, 0.5291], ["Sr", 0.8994, 0.1309, 0.6633], ["O", 0.7843, 0.9405, 0.6307], ["Sr", 0.1226, 0.1311, 0.9081], ["Ti", 0.2808, 0.4294, 0.9285], ["O", 0.8523, 0.8966, 0.9733], ["O", 0.3438, 0.0409, 0.6438], ["Sr", 0.8867, 0.9765, 0.5665], ["O", 0.6872, 0.8287, 0.4662], ["O", 0.7057, 0.4134, 0.723], ["O", 0.5731, 0.2795, 0.9509], ["O", 0.2038, 0.8335, 0.8817]]}, "structure_after_r2scan": {"lattice_angstrom": [[11.347, 0.0, 0.0], [0.0, 11.347, 0.0], [0.0, 0.0, 33.913]], "sites_fractional": [["Al", 0.9897, 0.9854, 0.4157], ["Ga", 0.2647, 0.2666, 0.4145], ["Al", 0.9686, 0.4715, 0.4286], ["Ga", 0.27, 0.7663, 0.4173], ["Al", 0.4703, 0.9803, 0.4256], ["Ga", 0.783, 0.2539, 0.4048], ["Al", 0.4963, 0.464, 0.4223], ["Ga", 0.7584, 0.791, 0.4186], ["As", 0.1197, 0.3878, 0.3795], ["As", 0.3743, 0.1192, 0.3787], ["As", 0.1249, 0.8663, 0.3757], ["As", 0.3891, 0.6221, 0.381], ["As", 0.6285, 0.37, 0.3754], ["As", 0.8992, 0.1202, 0.3684], ["As", 0.6167, 0.889, 0.3765], ["As", 0.8718, 0.6286, 0.385], ["Al", 0.0128, 0.2609, 0.3327], ["Ga", 0.2484, 0.999, 0.3351], ["Al", 0.996, 0.7433, 0.336], ["Ga", 0.2531, 0.5061, 0.3368], ["Al", 0.498, 0.2462, 0.3352], ["Ga", 0.7504, 0.0026, 0.3335], ["Al", 0.5021, 0.7512, 0.3355], ["Ga", 0.7512, 0.505, 0.3365], ["As", 0.1246, 0.125, 0.2928], ["As", 0.3754, 0.375, 0.2928], ["As", 0.1246, 0.625, 0.2928], ["As", 0.3754, 0.875, 0.2928], ["As", 0.6246, 0.125, 0.2928], ["As", 0.8754, 0.375, 0.2928], ["As", 0.6246, 0.625, 0.2928], ["As", 0.8754, 0.875, 0.2928], ["Al", 0.0, 0.0, 0.251], ["Ga", 0.25, 0.25, 0.251], ["Al", 0.0, 0.5, 0.251], ["Ga", 0.25, 0.75, 0.251], ["Al", 0.5, 0.0, 0.251], ["Ga", 0.75, 0.25, 0.251], ["Al", 0.5, 0.5, 0.251], ["Ga", 0.75, 0.75, 0.251], ["As", 0.1246, 0.375, 0.2091], ["As", 0.3754, 0.125, 0.2091], ["As", 0.1246, 0.875, 0.2091], ["As", 0.3754, 0.625, 0.2091], ["As", 0.6246, 0.375, 0.2091], ["As", 0.8754, 0.125, 0.2091], ["As", 0.6246, 0.875, 0.2091], ["As", 0.8754, 0.625, 0.2091], ["Al", 0.0, 0.25, 0.1673], ["Ga", 0.25, 0.0, 0.1673], ["Al", 0.0, 0.75, 0.1673], ["Ga", 0.25, 0.5, 0.1673], ["Al", 0.5, 0.25, 0.1673], ["Ga", 0.75, 0.0, 0.1673], ["Al", 0.5, 0.75, 0.1673], ["Ga", 0.75, 0.5, 0.1673], ["As", 0.1246, 0.125, 0.1255], ["As", 0.3754, 0.375, 0.1255], ["As", 0.1246, 0.625, 0.1255], ["As", 0.3754, 0.875, 0.1255], ["As", 0.6246, 0.125, 0.1255], ["As", 0.8754, 0.375, 0.1255], ["As", 0.6246, 0.625, 0.1255], ["As", 0.8754, 0.875, 0.1255], ["Al", 0.0076, 0.9901, 0.0831], ["Ga", 0.2526, 0.2472, 0.0821], ["Al", 0.998, 0.5033, 0.083], ["Ga", 0.2465, 0.7517, 0.081], ["Al", 0.4984, 0.0018, 0.0815], ["Ga", 0.7463, 0.2525, 0.0857], ["Al", 0.4978, 0.5024, 0.0848], ["Ga", 0.7463, 0.7531, 0.0831], ["As", 0.1145, 0.3693, 0.0413], ["As", 0.3833, 0.1308, 0.0365], ["As", 0.1153, 0.8628, 0.0344], ["As", 0.3857, 0.6306, 0.041], ["As", 0.6162, 0.3722, 0.0437], ["As", 0.8758, 0.1243, 0.0487], ["As", 0.6175, 0.8725, 0.0389], ["As", 0.8717, 0.6285, 0.041], ["Al", 0.006, 0.2117, 0.0015], ["Ga", 0.2314, 0.0202, 0.9993], ["Al", 0.9377, 0.7641, 0.9875], ["Ga", 0.2705, 0.4807, 0.0085], ["Al", 0.4854, 0.2873, 0.9936], ["Ga", 0.7658, 0.996, 0.0067], ["Al", 0.5292, 0.7231, 0.9912], ["Ga", 0.7241, 0.5131, 0.0047], ["Ti", 0.6303, 0.9273, 0.6312], ["Ti", 0.5996, 0.4474, 0.6951], ["O", 0.6384, 0.6249, 0.9779], ["O", 0.6468, 0.6589, 0.7779], ["Sr", 0.2417, 0.7543, 0.947], ["Ti", 0.0229, 0.4783, 0.5285], ["O", 0.6292, 0.3217, 0.5325], ["O", 0.4211, 0.9683, 0.8569], ["O", 0.1274, 0.4142, 0.659], ["Sr", 0.0217, 0.1869, 0.7874], ["O", 0.7193, 0.8303, 0.9085], ["Ti", 0.198, 0.0638, 0.6764], ["O", 0.1779, 0.4907, 0.5408], ["O", 0.5474, 0.026, 0.4674], ["O", 0.5725, 0.4852, 0.8894], ["O", 0.7432, 0.0476, 0.5139], ["Ti", 0.7993, 0.6832, 0.7973], ["Sr", 0.6032, 0.7907, 0.5323], ["Ti", 0.8625, 0.633, 0.5632], ["O", 0.8673, 0.3606, 0.4358], ["O", 0.8164, 0.776, 0.5465], ["O", 0.7887, 0.5829, 0.8365], ["O", 0.2608, 0.3657, 0.7396], ["Ti", 0.8123, 0.9684, 0.7706], ["Sr", 0.6236, 0.8714, 0.8448], ["O", 0.2887, 0.0408, 0.508], ["Sr", 0.3711, 0.8138, 0.6743], ["Ti", 0.3242, 0.8385, 0.8471], ["O", 0.8469, 0.5774, 0.6141], ["O", 0.0881, 0.02, 0.6418], ["O", 0.1566, 0.3376, 0.9177], ["O", 0.3816, 0.6309, 0.6169], ["O", 0.7444, 0.1432, 0.443], ["Ti", 0.0194, 0.2459, 0.5691], ["Ti", 0.5431, 0.4542, 0.5209], ["Ti", 0.596, 0.7429, 0.7304], ["O", 0.7794, 0.428, 0.9606], ["O", 0.2133, 0.5328, 0.9602], ["O", 0.3985, 0.4179, 0.5316], ["O", 0.0555, 0.1042, 0.5356], ["O", 0.4505, 0.7851, 0.954], ["Ti", 0.7121, 0.9991, 0.4658], ["Sr", 0.4767, 0.9798, 0.9318], ["Ti", 0.4391, 0.1605, 0.6454], ["Ti", 0.443, 0.5603, 0.863], ["O", 0.8402, 0.5027, 0.5331], ["O", 0.154, 0.6295, 0.7324], ["O", 0.7346, 0.0849, 0.96], ["O", 0.9648, 0.5912, 0.6794], ["Sr", 0.5246, 0.1242, 0.5349], ["O", 0.4026, 0.3013, 0.8984], ["O", 0.5776, 0.0769, 0.6517], ["Sr", 0.7948, 0.7212, 0.6649], ["Ti", 0.716, 0.157, 0.8427], ["O", 0.2239, 0.9403, 0.7069], ["O", 0.7055, 0.0437, 0.8818], ["O", 0.8415, 0.2225, 0.8237], ["Ti", 0.2827, 0.8671, 0.4978], ["Ti", 0.1505, 0.1132, 0.4907], ["O", 0.9581, 0.6714, 0.9482], ["O", 0.6125, 0.7494, 0.617], ["O", 0.2363, 0.8302, 0.8036], ["Ti", 0.1438, 0.3264, 0.7044], ["O", 0.4802, 0.4447, 0.7332], ["O", 0.0304, 0.5268, 0.4729], ["O", 0.1526, 0.1154, 0.839], ["O", 0.7251, 0.8514, 0.7438], ["O", 0.9713, 0.9745, 0.78], ["Sr", 0.0081, 0.4648, 0.9524], ["Sr", 0.2614, 0.4843, 0.4761], ["O", 0.6046, 0.9636, 0.5796], ["O", 0.5795, 0.2569, 0.8444], ["O", 0.9986, 0.4136, 0.5869], ["O", 0.5806, 0.5754, 0.558], ["Sr", 0.3372, 0.5768, 0.765], ["O", 0.8226, 0.8286, 0.8176], ["O", 0.3671, 0.3743, 0.978], ["Sr", 0.1067, 0.8329, 0.7503], ["O", 0.9248, 0.6514, 0.7614], ["O", 0.1963, 0.2448, 0.4648], ["O", 0.5748, 0.863, 0.6841], ["O", 0.7366, 0.275, 0.8979], ["O", 0.1173, 0.126, 0.9857], ["O", 0.5153, 0.2855, 0.6807], ["O", 0.4412, 0.7451, 0.7376], ["Sr", 0.8086, 0.268, 0.4975], ["O", 0.3591, 0.8863, 0.442], ["O", 0.4449, 0.7188, 0.8502], ["Ti", 0.5387, 0.6091, 0.6105], ["Sr", 0.2319, 0.6819, 0.5649], ["Ti", 0.7995, 0.9623, 0.9213], ["Sr", 0.2168, 0.0296, 0.5809], ["Sr", 0.753, 0.6216, 0.9131], ["O", 0.0795, 0.015, 0.4565], ["O", 0.8795, 0.352, 0.6544], ["O", 0.4259, 0.2107, 0.5968], ["O", 0.6892, 0.0429, 0.8011], ["O", 0.5423, 0.5076, 0.4693], ["O", 0.3088, 0.5331, 0.8894], ["O", 0.5944, 0.4776, 0.6361], ["O", 0.1557, 0.226, 0.594], ["Ti", 0.972, 0.463, 0.6401], ["Sr", 0.0042, 0.7679, 0.4873], ["O", 0.6295, 0.6202, 0.6974], ["O", 0.005, 0.3196, 0.5187], ["O", 0.0891, 0.1731, 0.7065], ["O", 0.9426, 0.9835, 0.9023], ["O", 0.0171, 0.6459, 0.5512], ["Ti", 0.0159, 0.5589, 0.7291], ["Sr", 0.3601, 0.1643, 0.8302], ["O", 0.385, 0.8027, 0.5297], ["O", 0.4388, 0.4826, 0.8189], ["O", 0.4453, 0.1889, 0.7577], ["O", 0.031, 0.3961, 0.7367], ["Sr", 0.5996, 0.06, 0.7247], ["Sr", 0.2882, 0.3852, 0.5962], ["Ti", 0.5609, 0.3247, 0.8958], ["O", 0.3782, 0.3722, 0.4302], ["O", 0.3023, 0.2186, 0.6806], ["Sr", 0.0404, 0.908, 0.8455], ["O", 0.871, 0.9085, 0.4367], ["O", 0.2148, 0.7289, 0.4682], ["O", 0.8108, 0.0719, 0.7301], ["O", 0.926, 0.2514, 0.9594], ["Sr", 0.745, 0.3774, 0.5947], ["O", 0.277, 0.9828, 0.9493], ["O", 0.88, 0.1901, 0.5882], ["Sr", 0.6422, 0.4358, 0.7945], ["Ti", 0.7627, 0.2628, 0.9487], ["Ti", 0.4036, 0.2953, 0.723], ["O", 0.1552, 0.8567, 0.5314], ["Sr", 0.9017, 0.1293, 0.6668], ["O", 0.7875, 0.9328, 0.6369], ["Sr", 0.118, 0.1203, 0.9126], ["Ti", 0.2866, 0.4114, 0.926], ["O", 0.8556, 0.8904, 0.9768], ["O", 0.3371, 0.0238, 0.643], ["Sr", 0.8544, 0.9812, 0.569], ["O", 0.6879, 0.8265, 0.4668], ["O", 0.7115, 0.3992, 0.724], ["O", 0.5794, 0.2713, 0.952], ["O", 0.2117, 0.8264, 0.8826]]}, "definitions": "The barrier for holes is the channel's valence edge less the insulator's, and that for electrons is the insulator's conduction edge less the channel's. By our own rule, the glass's valence edge passes over one filled level for every 20 anions, which in oxides usually puts it 0.2 to 0.7 eV under the highest, and with nitrogen can put it further. Its conduction edge passes over up to as many empty levels that are spread over fewer than ten atoms.", "run_times": ["r²SCAN and HSE06 on the channel's crystal in our DFT code (8 atoms): 41 s on 16 vCPUs (AMD EPYC).", "melt, quench and vibrations of the glass with PET-MAD, 6 runs (105 atoms): 3,037 to 3,179 s each on 4 vCPUs (AMD EPYC).", "r²SCAN relaxation of the glass in our DFT code, 6 runs (105 atoms): 158 to 1,038 s each on 16 vCPUs (AMD EPYC, Intel Xeon).", "levels of the glass in our DFT code, once with HSE06 and twice with dielectric-dependent PBE0, 6 runs (105 atoms): 430 to 1,844 s each on 16 vCPUs (AMD EPYC, Intel Xeon).", "melt and quench of the insulator on the channel with PET-MAD, 10 runs (230 atoms): 1,065 to 1,480 s each on 16 vCPUs (AMD EPYC).", "r²SCAN relaxation of the stack in our DFT code, 10 runs (230 atoms): 294 to 500 s each on 16 vCPUs (AMD EPYC, Intel Xeon)."]}